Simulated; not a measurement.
{"formula": "BaIr2GaAs", "space_group": "I4mm", "property": "Bader charges", "method": {"name": "r²SCAN, with Bader's analysis of the density", "program": "our DFT code", "known_error": "In our tests on over 100 crystals, our DFT code's and VASP's mean charges of an element differed by 0.01 e in the median, and by about 0.3 e at most, in perchlorates, where our DFT code's match a calculation with all the electrons."}, "notes": ["A Bader charge is not an oxidation state: in a salt it's usually smaller, and in an alloy it also counts how the atoms share the space.", "Our own script averages the atoms' charges, and gives any maximum of the density on a bond between two like atoms of a non-metal or metalloid to those atoms.", "Electrons between the atoms, as in an electride, count as an atom's unless the density has a maximum there.", "The values leave out spin–orbit coupling."], "values": {"mean_charges_e": {"Ba": 1.32, "Ir": -0.67, "Ga": 0.22, "As": -0.19}, "mean_basin_volumes_Å3": {"Ba": 25.7, "Ir": 21.6, "Ga": 17.7, "As": 19.8}}, "structure": {"cell": {"a": 4.199, "c": 12.071}, "sites": [["Ba", "2a", 0, 0, 0], ["Ir", "4b", 0, 0.5, 0.241], ["Ga", "2a", 0, 0, 0.3492], ["As", "2a", 0, 0, 0.6393]], "relaxed_in": "r²SCAN", "starting_structure": "a calculated one from the Open Quantum Materials Database"}, "ground_state": {"method": "r²SCAN", "program": "our DFT code", "energy_above_hull_meV_per_atom": 14, "magnetic_order": "none"}, "run_times": {"this_property": ["Our DFT code, r²SCAN single point with Bader charges (5 atoms, 800 k-points): 28 s on 4 vCPUs (AMD EPYC)."]}}